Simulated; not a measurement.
{"formula": "Ni3P", "space_group": "I-4", "property": "relaxed structure and ground state", "method": {"name": "vdW-DF3-opt2", "program": "VASP 6.6.1", "in_general": "The crystal is relaxed with density functional theory in VASP, a plane-wave PAW code, using vdW-DF3-opt2, a nonlocal van der Waals functional, with spin. DFT starts from a learned potential's guess (PET-MAD or PET-OMat) where that lies near the starting structure, and from the starting structure too where the guess goes far. A few collinear magnetic orders are tried wherever a moment survives, and the relaxation keeps the starting symmetry unless such an order lowers it. All this is at 0 K, for perfectly ordered crystals, without zero-point energy, spin–orbit coupling or a Hubbard U. VASP gives the energies, forces and stresses, and our own optimiser moves the atoms and the cell, with the stress corrected for the finite cutoff."}, "structure": {"cell": {"a": 8.912, "c": 4.354}, "sites": [["Ni", "8g", 0.0326, 0.1346, 0.2261], ["Ni", "8g", 0.0767, 0.6119, 0.0095], ["Ni", "8g", 0.1684, 0.7205, 0.4949], ["P", "8g", 0.0482, 0.2149, 0.7303]], "relaxed_in": "vdW-DF3-opt2", "starting_structure": "a measured one from the Crystallography Open Database", "before_relaxation": {"space_group": "I-4", "cell": {"a": 8.95, "c": 4.385}, "sites": [["Ni", "8g", 0.031, 0.1349, 0.222], ["Ni", "8g", 0.0783, 0.6132, 0.002], ["Ni", "8g", 0.1677, 0.7201, 0.5], ["P", "8g", 0.0458, 0.2131, 0.73]]}}, "values": {"volume_Å3_per_atom": 10.81, "density_g_per_cm3": 7.95, "formation_energy_eV_per_atom": -0.448, "band_gap_eV": 0.0, "magnetic_order": "none"}, "measured": ["Measured at an unlisted temperature: a = 8.950 Å and c = 4.385 Å (Skála and Drábek, Mineralogical Magazine, 2003; COD 9011823). The relaxed volume is 1.6% smaller. In the measured cell, the relaxed fractional coordinates put every atom within 0.04 Å of its measured place."], "notes_on_the_results": {"notes": ["Relaxed Ni₃P: space group I-4, 16 atoms in the primitive cell, 10.81 Å³ per atom, 7.95 g/cm³", "Neighbours: Ni1 has 4 P (1 at 2.28, 2 at 2.31 and 1 at 2.34 Å) and 7 Ni at 2.47 to 2.63 Å. Ni2 has 2 P at 2.20 and 2.26 Å and 12 Ni at 2.42 to 2.91 Å. Ni3 has 3 P (1 at 2.21, 1 at 2.26 and 1 at 2.32 Å) and 10 Ni at 2.46 to 2.81 Å. P has 9 Ni at 2.20 to 2.34 Å.", "Formation energy: −0.448 eV per atom, from ferromagnetic fcc Ni (space group Fm-3m) and black P (space group Cmce; measured enthalpies start from red P or else from white P, which lies higher).", "Magnetism: no moments. No lower state came from starting with parallel or opposed spins.", "Band gap (vdW-DF3-opt2): none, so it is a metal. The density of states at the Fermi level, averaged over about 0.1 eV, is 0.56 per eV per atom."]}, "run_times": {"this_calculation": ["VASP, vdW-DF3-opt2 single point, 12 runs: from 66 s (16 atoms, 24 k-points, spin-polarised, light settings) to 29 min (32 atoms, 96 k-points, spin-polarised, light settings) on 32 vCPUs, summing to 90 min.", "The learned potential PET-OMat, finite-difference Hessian to precondition DFT's relaxation (16 atoms): 9 s on 4 vCPUs (AMD EPYC).", "VASP, vdW-DF3-opt2 relaxation (16 atoms, 160 k-points, 4 steps): 7.7 min on 32 vCPUs (Intel Xeon).", "VASP, vdW-DF3-opt2 single point with band energies (16 atoms, 320 k-points, bands at 101 k-points): 7.2 min on 32 vCPUs (Intel Xeon).", "Together these used 56 vCPU-hours."]}}